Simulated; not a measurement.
{"formula": "Mn7(PO4)6", "space_group": "P-1", "property": "magnetic ground state among collinear orders", "method": {"name": "r²SCAN+U (U = 1.7 eV on Mn)", "program": "dft", "known_error": "On oxides and halides with a U in our tests, it told rightly whether a magnet has a net moment or is an antiferromagnet in 158 of 184, missed measured ordered moments by 0.3 μB on average, and gave an order to 10 of 11 that really have none. Its competing phases and elements may have used any of our builds. Put on one zero, their energies agreed within 0.13 meV per atom in nine of ten, but about one magnetic run in fifty ended in another state."}, "notes": ["The moments are spins alone, and a site's is that within a sphere whose radius is about 0.4 of its atom's shortest bond.", "A label such as Mn1 counts that element's sites, in the structure's order.", "In our tests on oxides of divalent Mn or Ni, the gap in r²SCAN with a U was mostly too narrow, by up to 1.8 eV."], "caution": "Some of these results are doubtful; see the notes after them.", "values": {"magnetic_order": "ferrimagnetic", "kind_of_order_is_decided_in_this_method": false, "net_moment_μB_per_formula_unit": 21.0, "magnetisation_T": 0.57, "site_moments_μB": {"Mn1": -4.32, "Mn2": 3.35, "Mn3": 4.17, "Mn4": 3.29, "O5": 0.06, "O12": 0.04}, "list_of_orders": [{"order": "spins opposed in none of the Mn4–Mn4 pairs at 3.10 Å, all of the Mn1–Mn3 pairs at 3.37 Å, none of the Mn1–Mn4 pairs at 3.67 Å and all of the Mn2–Mn2 pairs at 4.01 Å", "energy_meV_per_magnetic_atom": -1.8}, {"order": "spins opposed in none of the Mn4–Mn4 pairs at 3.10 Å, none of the Mn1–Mn3 pairs at 3.37 Å, all of the Mn1–Mn4 pairs at 3.67 Å and all of the Mn2–Mn2 pairs at 4.01 Å", "energy_meV_per_magnetic_atom": -1.0}, {"order": "the ground state's order (spins opposed in none of the Mn4–Mn4 pairs at 3.10 Å, all of the Mn1–Mn3 pairs at 3.37 Å, all of the Mn1–Mn4 pairs at 3.67 Å and none of the Mn2–Mn2 pairs at 4.01 Å)", "energy_meV_per_magnetic_atom": -0.5}, {"order": "spins opposed in all of the Mn4–Mn4 pairs at 3.10 Å, all of the Mn1–Mn3 pairs at 3.37 Å, none of the Mn1–Mn4 pairs at 3.67 Å and none of the Mn2–Mn2 pairs at 4.01 Å", "energy_meV_per_magnetic_atom": -0.4}, {"order": "parallel spins", "energy_meV_per_magnetic_atom": 0}]}, "structure": {"cell": {"a": 6.337, "b": 8.335, "c": 9.148, "alpha": 100.46, "beta": 108.38, "gamma": 103.18}, "sites": [["Mn", "1a", 0, 0, 0], ["Mn", "2i", 0.0631, 0.7543, 0.544], ["Mn", "2i", 0.2689, 0.8007, 0.2546], ["Mn", "2i", 0.3659, 0.4457, 0.1069], ["P", "2i", 0.1092, 0.6115, 0.8518], ["P", "2i", 0.2376, 0.1641, 0.7733], ["P", "2i", 0.392, 0.2248, 0.3654], ["O", "2i", 0.0186, 0.2041, 0.6654], ["O", "2i", 0.1019, 0.6113, 0.6835], ["O", "2i", 0.1156, 0.5217, 0.1606], ["O", "2i", 0.1454, 0.7821, 0.9625], ["O", "2i", 0.2246, 0.9807, 0.7141], ["O", "2i", 0.2279, 0.2008, 0.9433], ["O", "2i", 0.2413, 0.2572, 0.4621], ["O", "2i", 0.2731, 0.0511, 0.2377], ["O", "2i", 0.3123, 0.5347, 0.9222], ["O", "2i", 0.3678, 0.771, 0.5135], ["O", "2i", 0.4414, 0.369, 0.2867], ["O", "2i", 0.461, 0.2841, 0.7747]], "relaxed_in": "r²SCAN+U (U = 1.7 eV on Mn)", "starting_structure": "a calculated one from the Materials Project"}, "ground_state": {"method": "r²SCAN+U", "program": "dft", "energy_above_hull_meV_per_atom": 5}, "notes_on_the_results": {"notes": ["By their coarse meshes of k-points, the list's energies can be several meV off.", "The magnetic order is undecided, since the lowest states are too close to rank with confidence. One of them has opposed spins and no net moment, and the values are for another. Spins are parallel out to 3.29 Å, and opposed in all of the Mn1–Mn3 pairs at 3.36 Å and in all of the Mn1–Mn4 pairs at 3.67 Å.", "No state is clearly lower than this one, of those found from 49 collinear starts. The list's distances and energies, per Mn, are from rougher runs with fewer k-points, on the structure relaxed from parallel spins. With the two compared states relaxed and with the full k-points, this state lies 0.7 meV per Mn below parallel spins. The order that is lowest in the list has no final run to set against this one, so the pattern of the opposed spins is in doubt. The gap depends on the order: in r²SCAN+U and on the same k-points, another state, with opposed spins and no net moment, has a gap that is 0.31 eV wider. In the rougher runs, an opposed order at −0.3 meV per Mn has a gap in r²SCAN+U that is 0.53 eV wider than parallel spins'. The list leaves out further states, from −0.3 up.", "The electrons with a U may settle in several states, and this is the lowest that a search found in this cell."]}}